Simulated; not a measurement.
{"property": "XPS core-level shifts at a defect", "host": "rhombohedral LaAlO₃", "formula": "LaAlO3", "space_group": "R-3c", "defect": "Ge on a site of Al", "symbol": "Ge_Al(+1)", "charge": 1, "series": ["Core-level shifts of the host's atoms around a guest on a site of Al in rhombohedral LaAlO₃"], "method": "Every value is calculated by DFT, and not measured, in the plane-wave PAW program VASP 6.6.1. The cell has 160 sites, on a lattice from r²SCAN in our DFT code, with one mean-value k-point, a cutoff of 410 eV, a finer grid for the density than usual and the PAW files Al_GW, Ge_d_GW, La and O. The start is the lowest state of this charge in an earlier search of many sites, shapes and spins, in r²SCAN and HSE06. Its relaxation is in the meta-GGA r²SCAN, as a closed shell. That state's bonds, charges and core levels are used to choose at most three atoms, within 5.5 Å of the defect. On that structure, r²SCAN, the screened hybrid HSE06 and the GGA PBEsol give each one's binding energy as the difference of two total energies (ΔSCF), without and with a whole core hole. Its electron leaves the cell, the valence electrons relax, and the atoms and the other core electrons are held. The hole has no spin, and there is no spin–orbit coupling. Such an energy holds a constant of the PAW file, so only its shift is given, from a reference in the same supercell. Our own code aligns each cell with the perfect one by its far atoms' core levels, and takes out the potential of a charged defect's images, as Kumagai and Oba's point charges (Phys. Rev. B 89, 195205) in the crystal's calculated static permittivity. Bader charges are from critic2, with the smooth valence density summed in the whole density's basins, so they can differ from all-electron ones. The warm-ups start from neutral atoms' density, which in a charged cell draws a harmless warning from VASP's mixer (BRMIX).", "definitions": "A positive shift is to a higher binding energy. It's that between two peaks of one sample, with one Fermi level, in the limit of few defects. A defect that moves the Fermi level also moves all the peaks together, which isn't counted. A charged defect's own potential is counted, with no screening by free carriers or by a nearby defect of the other sign. The initial-state part is from the Kohn–Sham core level in the ground state, and the screening part is the rest, which is negative where the electrons screen the hole better than at the reference. The final state is the one that an SCF with a closed shell reached, and there are no satellites, widths or intensities. Few atoms lie beside a dilute defect, so a shift doesn't show that its peak could be seen. A small v is a vacancy.", "lab_check": "This method missed its lab check, whose mark was a mean miss of 25%. On 36 shifts of a host's atom with one or two known bonds changed, r²SCAN's mean miss was 0.63 eV, or 56% of the measured shifts' mean size (59% in HSE06 and 52% in PBEsol). Of the 34 that were measured at 0.3 eV or more, it gave 33 the right sign and 1 almost no shift, but it gave the smaller shift of Si–H in silicon the wrong sign. All are lines of O, C, Si, Ge or As, so no metal's line was checked, and none was measured at a lone defect in a bulk crystal. They are of the same bond at a surface, at an interface or in a film, where its strain, screening and charge differ. Our shift was too large in 13 of the 14 where our defect was charged (mostly O–H), and too small in 15 of the 22 where it was neutral. On 6 shifts between two forms of a guest, mostly in heavily doped or implanted samples, r²SCAN's mean miss was 2.55 eV (89%), with every sign right. Most of that miss is from two shifts in SiO₂ between forms of opposite charge, which it made about 2.5 times too large.", "known_error": "In our tests in r²SCAN, a cell about twice as large moved 35 shifts at 16 charged defects by a mean 0.02 eV (1.5% of their mean size) and at most 0.08, and 12 shifts at 6 neutral ones by a mean 0.04 eV (6%) and at most 0.15, at a deep defect in silicon. A cutoff of 600 eV with harder PAW files for the light elements moved 20 shifts by a mean 0.01 eV (0.7%). Like atoms' core levels in the perfect cells differ by up to 0.04 eV, and mostly by under 0.01, so a shift of under 0.1 eV means little. Searching 47 defects again, with three times the random moves, found a state that was over 0.1 eV lower at 5 of their 154 stable charges (3%), all in oxides.", "notes": ["Ge's own line isn't given, as this defect is the reference for Ge's other forms in this crystal.", "In our tests on a few gas molecules, the frozen core of this PAW file for Al put two Al 2p shifts a mean 0.15 eV (12%) off all-electron ΔSCF's in PySCF."], "lines": [{"line": "O 1s", "atom": "O5", "which": "the O whose bonds the defect changes most, or one of several such, which is on or near a site of its own, 1.9 Å from the nearest part of the defect", "neighbours_in_r²SCAN": "1 Ge at 1.89 Å, 1 Al at 1.94 Å and 4 La at 2.55 to 2.90 Å", "Bader_charge_in_r²SCAN_e": -1.46, "against": "the line of O in the perfect crystal", "shift_eV": {"r²SCAN": 0.52, "HSE06": 0.53, "PBEsol": 0.48}, "agreement_between_methods": "The three methods agree on the sign. They span 0.05 eV, or 10% of their mean size.", "parts_in_r²SCAN_eV": {"initial_state": 0.64, "screening": -0.12}, "alignment_and_images_included_in_r²SCAN_eV": 0.12, "reference_sites_in_r²SCAN": [{"neighbours": "2 Al at 1.90 Å and 4 La at 2.52 to 2.85 Å", "Bader_charge_e": -1.56}]}, {"line": "Al 2p", "atom": "Al17", "which": "of the Al at and around the defect, the one with the largest initial-state shift, which is on or near a site of its own, 3.8 Å from the nearest part of the defect", "neighbours_in_r²SCAN": "6 O at 1.89 to 1.94 Å", "Bader_charge_in_r²SCAN_e": 2.53, "against": "the line of Al in the perfect crystal", "shift_eV": {"r²SCAN": 0.19, "HSE06": 0.19, "PBEsol": 0.18}, "agreement_between_methods": "The three methods agree on the sign. They span 0.01 eV, or 5% of their mean size.", "parts_in_r²SCAN_eV": {"initial_state": 0.2, "screening": -0.01}, "alignment_and_images_included_in_r²SCAN_eV": 0.11, "reference_sites_in_r²SCAN": [{"neighbours": "6 O at 1.90 Å", "Bader_charge_e": 2.52}]}], "structure_in_r²SCAN": {"shape": "One Ge lies on a 6-fold site of Al, with 6 O at 1.89 Å.", "largest_force_eV_per_Å": 0.02, "triplet_above_the_closed_shell_at_this_structure_and_k_point_eV": 4.57, "nearest_and_most_shifted_atoms": {"columns": "atom, x, y and z (Å from the defect's middle), Bader charge (e), and initial-state shift (eV; Al 2p, La 3d and O 1s) from its own site in the perfect crystal, or for one of the defect's own atoms from its reference", "rows": ["Ge1 0.000 0.000 0.000 +2.54 –", "O2 0.180 1.544 1.074 -1.46 +0.64", "O3 -0.179 -1.543 -1.075 -1.46 +0.64", "O4 1.233 -0.920 1.097 -1.46 +0.64", "O5 -1.233 0.920 -1.097 -1.46 +0.64", "O6 -1.427 -0.602 1.083 -1.46 +0.64", "O7 1.427 0.602 -1.084 -1.46 +0.64", "La8 0.000 0.000 -3.319 +2.16 +0.13", "La9 0.000 0.000 3.320 +2.16 +0.13", "La10 0.008 3.145 -1.107 +2.16 +0.13", "La11 -2.727 -1.568 -1.106 +2.16 +0.13", "La12 2.727 1.568 1.106 +2.16 +0.13", "La13 -0.007 -3.145 1.107 +2.16 +0.13", "La14 -2.721 1.581 1.106 +2.16 +0.14", "La15 2.721 -1.581 -1.106 +2.16 +0.13", "Al16 -2.698 -1.559 2.197 +2.53 +0.19", "Al17 -2.700 1.558 -2.197 +2.53 +0.20", "Al18 2.700 -1.558 2.197 +2.53 +0.20"]}, "primitive_cell_Å": ["-2.6844 1.5498 4.3704", "-2.6844 -1.5498 -4.3704", "0.0000 -3.0997 4.3704"], "supercell_matrix": [[-1, 1, -1], [-1, 1, 3], [3, 1, -1]], "nearest_image_Å": 13.1}, "run_times": ["r²SCAN relaxation in VASP, with core levels and a triplet's single point (160 atoms): 5,680 s on 16 vCPUs (AMD EPYC).", "r²SCAN relaxation of the perfect cell in VASP, with core levels (160 atoms): 553 s on 16 vCPUs (AMD EPYC).", "r²SCAN single point in VASP, and its Bader charges in critic2, 2 runs (160 atoms): 594 to 2,185 s each on 16 vCPUs (Intel Xeon).", "r²SCAN single points without a core hole and with each, in VASP, from a semilocal warm-up, 3 runs (160 atoms): 522 to 3,125 s each on 16 vCPUs (AMD EPYC).", "HSE06 single point without a core hole, in VASP, from a semilocal warm-up, 2 runs (160 atoms): 2,609 to 2,710 s each on 16 vCPUs (AMD EPYC, Intel Xeon).", "HSE06 single point with a core hole, in VASP, from a semilocal warm-up, 4 runs (160 atoms): 1,713 to 3,239 s each on 16 vCPUs (AMD EPYC).", "PBEsol single points without a core hole and with each, in VASP, from a semilocal warm-up, 3 runs (160 atoms): 415 to 698 s each on 16 vCPUs (AMD EPYC).", "PBEsol single point without a core hole, in VASP, from a semilocal warm-up (160 atoms): 261 s on 16 vCPUs (AMD EPYC)."]}